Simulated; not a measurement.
{"formula": "ErPdSn", "space_group": "P-62m", "property": "Mössbauer parameters", "of": {"nucleus": "119Sn"}, "method": {"name": "r²SCAN", "program": "our DFT code", "known_error": "In our tests its isomer shifts missed 27 measured ones by 0.12 mm/s on average, and its splittings were typically a quarter off, and too large for tin(II)."}, "notes": ["The parameters are for atoms at rest. Velocities are for the γ ray of 23.87 keV. The splitting has the sign of eQVzz, for the excited level's tabulated quadrupole moment Q of −132 mb (Stone, IAEA, INDC(NDS)-0833, 2021).", "The isomer shift is against CaSnO₃ or SnO₂, from the density at the nucleus by a straight line that is fitted to the measured shifts of 27 sites. How well it ranks similar crystals hasn't been tested. Any hyperfine field from the 4f moments of Er is left out.", "Spin–orbit coupling is left out, which can move the gradients at and beside Sn. In our tests it moved some heavy elements' by next to nothing, and Bi's in Bi₂Se₃ by over half.", "The remaining notes are on the crystal's structure and ground state.", "Er is calculated as trivalent, with its 4f electrons held in the core, so their moment and levels are left out. Its PAW file is pslibrary's, regenerated with an added f projector that was set by agreement with VASP.", "The ground state's values with spin–orbit coupling are our DFT code's without it, plus the changes that VASP finds in r²SCAN, since our DFT code can't add it with our PAW files that hold 4f electrons in the core."], "structure": {"cell": {"a": 7.45, "c": 3.966}, "sites": [["Er", "3f", 0.4067, 0, 0], ["Pd", "1a", 0, 0, 0], ["Pd", "2d", "1/3", "2/3", 0.5], ["Sn", "3g", 0.7411, 0, 0.5]], "relaxed_in": "r²SCAN", "starting_structure": "a calculated one from the Materials Project"}, "values": {"sites": {"Sn": {"isomer_shift_mm_per_s": 1.68, "quadrupole_splitting_mm_per_s": -0.8, "Vzz_1e21_V_per_m2": 9.03, "asymmetry": 0.62, "Vzz_axis": "at right angles to c"}}}, "ground_state": {"method": "r²SCAN", "program": "our DFT code", "energy_above_hull_meV_per_atom": 0, "magnetic_order_without_4f_moments": "none"}, "notes_on_the_results": {"notes": ["By Löwdin's projections, Sn's valence shell holds 1.33 s and 3.02 p electrons, of which the p orbital along the axis of Vzz holds 0.91 electrons, and the two across it 1.05 each on average. These counts move charge from anions to cations, so they compare only between sites with like neighbours, and to about 0.03 electron. In our tests an imbalance of under 0.2 electron followed the gradient poorly. In a few test crystals an s electron was worth about +3.6 mm/s of shift, and a p electron −0.4."]}, "run_times": {"this_property": ["Our DFT code, r²SCAN single point with electric field gradients (9 atoms, 2,541 k-points): 24 s on 16 vCPUs (AMD EPYC).", "Our DFT code, r²SCAN single point with electric field gradients (9 atoms, 1,296 k-points): 47 s on 4 vCPUs (AMD EPYC).", "Our DFT code, r²SCAN single point (9 atoms, 637 k-points): 44 s on 4 vCPUs (AMD EPYC).", "Together these used 12 vCPU-minutes."]}}